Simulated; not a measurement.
{"formula": "Li2MoO4", "space_group": "R-3", "property": "sound speeds, the Debye temperature, and rough estimates of the thermal conductivity", "method": {"name": "Christoffel's equation for sound, starting from the crystal as relaxed in RPBE", "program": "dft", "run_in": "RPBE", "by_quantity": ["Debye temperature, longitudinal speed of sound, transverse speed of sound: RPBE, from the elastic constants"], "in_general": "The elastic constants, from strained cells in the ground state's own method, give the speeds and the Debye temperature. Cahill's model gives the conductivity of a glass, and Slack's formula a rough one for the crystal, with no scattering calculated and the anharmonicity guessed from Poisson's ratio. In our test on 51 measured crystals, with r²SCAN's elastic constants, Slack's was typically off by a factor of 2.6, either way. The ground state's own program gives the stresses. Our own scripts fit the elastic constants to them, and apply the published formulas."}, "caution": "Some of these results are doubtful; see the notes after them.", "structure": {"cell": {"a": 14.778, "c": 9.861}, "sites": [["Li", "18f", 0.0164, 0.2104, 0.4146], ["Li", "18f", 0.017, 0.2107, 0.085], ["Mo", "18f", 0.0141, 0.2102, 0.7501], ["O", "18f", 0.0014, 0.324, 0.7491], ["O", "18f", 0.0814, 0.2082, 0.6005], ["O", "18f", 0.0812, 0.2089, 0.9003], ["O", "18f", 0.0979, 0.2116, 0.2494]], "relaxed_in": "RPBE", "starting_structure": "a measured one from the Crystallography Open Database"}, "values": {"longitudinal_sound_speed_of_a_polycrystal_in_km/s": 4.73, "shear_sound_speed_of_a_polycrystal_in_km/s": 2.56, "Debye_mean_of_the_sound_speeds_in_km/s": 2.84, "highest_sound_speed_in_any_direction_in_km/s": 5.28, "lowest_sound_speed_in_any_direction_in_km/s": 2.39, "acoustic_impedance_of_a_polycrystal_in_MRayl": 13.2, "Debye_temperature_from_the_elastic_constants_in_K": 345, "least_lattice_thermal_conductivity_at_300_K_by_Cahill's_model_in_W/(m_K)": 0.83, "lattice_thermal_conductivity_at_300_K_by_Slack's_formula_in_W/(m_K)": 0.7}, "notes_on_the_results": {"notes": ["Sound, from the elastic constants by the DFT code's RPBE: in a polycrystal 4.73 km/s lengthwise and 2.56 in shear, from a bulk modulus of 37.9 GPa, a shear modulus of 18.3 GPa and a density of 2.79 g/cm³. Its acoustic impedance is 13.2 MRayl.", "The three waves' speeds in km/s are 4.71, 2.47 and 2.39 along a; 5.28, 2.46 and 2.46 along c. Over all directions they range from 2.39 to 5.28.", "Debye temperature: 345 K, from a mean speed of 2.84 km/s, which is over the single crystal's directions and weights the slowest waves most.", "Cahill's model gives 0.83 W/(m K) at 300 K for the conductivity that its lattice would have as a glass, which is roughly the least that it could have.", "Slack's formula gives 0.73 W/(m K) at 300 K, for 42 atoms in the primitive cell and a Grüneisen parameter of 1.72, which is only guessed from Poisson's ratio, 0.29. No scattering of phonons was calculated. That is under the value for a glass, so one of the two estimates has failed here."]}, "run_times": {"this_calculation": ["RPBE relaxation in a fixed cell for the elastic constants, 5 runs (42 atoms, 28 k-points): from 6 s (1 step) to 65 s (5 steps) on 16 vCPUs, summing to 2.6 min."]}}